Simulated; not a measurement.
{"formula": "BaCu9Ge4", "space_group": "I4/mcm", "property": "plasma frequency and Fermi velocity", "method": {"name": "r²SCAN", "program": "The DFT code and BoltzTraP2 26.3.1", "known_error": "In our tests on 28 metals, its plasma frequencies missed the measured ones by 13% in the median and were mostly too high, most of all in the magnets Fe and FeSn, at 1.7 and 2.6 times the measured."}, "notes": ["BoltzTraP2 interpolated the bands from 349 irreducible k-points. The sums over the Fermi surface are at 300 K, without spin–orbit coupling. The plasma frequency is Drude's, unscreened. All electrons are taken to have one mean free path λ, which isn't calculated. Correlations that make electrons heavier are left out."], "structure": {"cell": {"a": 8.29, "c": 11.956}, "sites": [["Ba", "4a", 0, 0, 0.25], ["Cu", "4d", 0, 0.5, 0], ["Cu", "16k", 0.0616, 0.2049, 0], ["Cu", "16l", 0.1162, 0.6162, 0.3223], ["Ge", "16l", 0.1785, 0.6785, 0.1198]], "relaxed_in": "r²SCAN", "starting_structure": "a measured one from the Crystallography Open Database"}, "values": {"plasma_frequency_eV": 3.27, "rms_fermi_velocity_1e5_m_per_s": 5.84, "resistivity_times_mean_free_path_1e-16_ohm_m2": 28.0, "lowest_plasma_frequency_eV": 2.99, "highest_plasma_frequency_eV": 3.39, "resistivity_times_mean_free_path_along_best_axis_1e-16_ohm_m2": 25.2, "resistivity_times_mean_free_path_along_worst_axis_1e-16_ohm_m2": 36.2}, "ground_state": {"method": "r²SCAN", "program": "dft", "energy_above_hull_meV_per_atom": 0, "magnetic_order": "none"}, "notes_on_the_results": {"notes": ["The plasma frequency is 3.39 eV in the ab plane and 2.99 along c, with a root mean square of 3.27. On their own k-mesh, these sums have 0.18 states per eV and atom at the Fermi level.", "The resistivity times λ is 25.2 × 10⁻¹⁶ Ω m² in the ab plane and 36.2 along c, with a harmonic mean of 28.0."]}, "run_times": {"this_property": ["r²SCAN single point with band energies, 7 runs (28 atoms, 5×5×5 k-mesh): from 21 s (bands at 27 k-points) to 2.1 min (bands at 320 k-points) on 16 vCPUs (AMD EPYC), summing to 9.3 min.", "BoltzTraP2, band interpolation and Boltzmann transport, 4 runs (28 atoms): from 4 s (6 bands, 27 irreducible k-points) to 5 s (7 bands, 349 irreducible k-points) on 4 vCPUs (AMD EPYC), summing to 18 s.", "Together these used 2.5 vCPU-hours."]}}